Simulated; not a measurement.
{"title": "Sc dissolved in Ru₂Al₃", "series": ["Guests in Ru₂Al₃, on the Al site", "Guests in Ru₂Al₃, on the Ru site", "Sc in intermetallic compounds, on a host atom's site"], "method": "Plane-wave PAW DFT in our DFT code, in a neutral periodic cell of the ideal crystal, of fixed size, at 0 K, with no zero-point energy or spin–orbit coupling. The learned potential PET-MAD-S 1.6 proposed starting structures, and gives none of the values. r²SCAN relaxed them with quicker settings: a 2×2×2 k-mesh, a smearing of 0.2 eV, coarser grids, larger cores for a host's late metals, and plane waves that fade out around 390 eV. r²SCAN's energies are single points at those structures, on a 5×5×5 mesh (interpolated from a coarser one) with that cutoff at 450 eV and a search for lower electronic and magnetic states, and are extrapolated from a smearing of 0.1 eV to none. PBEsol, RPBE and optB86b-vdW gave single points on the coarse mesh, with spin only where r²SCAN has moments and with those structures stretched to each one's own lattice, and take r²SCAN's correction for the mesh.", "definitions": "A solution energy is that of putting one guest atom in the crystal, and is positive where that costs energy. The guest comes from hexagonal close-packed Sc. A removed host atom goes to a reservoir at either of two limits. Each is where the host meets that pure element (hexagonal close-packed Ru; face-centred cubic Al) or, if that comes first, where the other element's vacancies cost nothing. Each method has its own limits, which are named as in r²SCAN. These are outer bounds, which ignore antisites, the host's other compounds and any that the guest would form. A relaxation volume is by how much the defect would swell the crystal at a fixed shape (which the bulk modulus also assumes), from the cell's pressure. The strain energy is roughly what that swelling would take off the solution energy, and hasn't been taken off. A route's highest saddle includes the making of any vacancy, and so is its activation energy in equilibrium, along its easiest direction. Routes and sites that aren't listed aren't compared, and may be lower.", "known_errors": "These solution energies haven't been checked against measurements. In compounds, activation energies were on average 51% off the measured ones, and 9 of 10 were too high. That misses our mark for the values. In tests, a final mesh 1.6 times as dense moved 9 solution energies by 0.03 eV on average (0.9% of their size, and 0.06 eV at most). Cells of twice the size moved 15 solution energies by 0.05 eV on average (1.4% of their size, and 0.19 eV at most). VASP in our DFT code's place moved 9 solution energies by 0.01 eV on average (0.3% of their size, and 0.03 eV at most).", "doubts": ["Some of these results are doubtful; see the notes after them."], "host": {"name": "Ru₂Al₃", "structure": "Os₂Al₃ type", "space_group": "I4/mmm (139)", "r²SCAN lattice constants, Å": [3.077, 3.077, 14.287], "r²SCAN bulk modulus, GPa": 194, "supercell": "125 sites, at least 13.01 Å from their images", "formation energy, eV per atom": {"r²SCAN": -0.77, "PBEsol": -0.67, "RPBE": -0.67, "optB86b-vdW": -0.67}, "r²SCAN mean Bader charges, e": {"Ru": -2.96, "Al": 1.98}, "r²SCAN chemical potentials, in eV from the pure elements'": {"Ru-rich": {"Ru": 0.0, "Al": -1.28}, "Al-rich": {"Ru": -1.91, "Al": 0.0}}}, "sites": {"on the Ru site": {"solution energy, eV": {"against pure Ru": {"r²SCAN": 1.41, "PBEsol": 1.19, "RPBE": 1.3, "optB86b-vdW": 1.19}, "Ru-rich": {"r²SCAN": 1.41, "PBEsol": 1.19, "RPBE": 1.3, "optB86b-vdW": 1.19}, "Al-rich": {"r²SCAN": -0.5, "PBEsol": -0.49, "RPBE": -0.38, "optB86b-vdW": -0.48}}, "agreement": "r²SCAN, PBEsol, RPBE and optB86b-vdW put its value against pure Ru from 1.19 to 1.41 eV, a spread of 16% of r²SCAN's value.", "in r²SCAN": {"guest's nearest atoms' distances, Å": {"Ru": [2.65, 3.02, 3.02, 3.02, 3.02], "Al": [2.74, 2.74, 2.74, 2.74, 2.74, 2.74, 2.74, 2.74, 3.17]}, "guest's Bader charge, e": 1.33, "guest's Bader volume, Å³": 10.2, "guest's moment, μB": 0.0, "relaxation volume, Å³": 9.6, "those distances in the perfect crystal, Å": {"Al": [2.51, 2.51, 2.51, 2.51, 2.65, 2.65, 2.65, 2.65, 2.86], "Ru": [3.02, 3.08, 3.08, 3.08, 3.08]}, "guest's distance from the site, Å": 0.26, "largest move of a host atom, Å": 0.23, "strain energy of the fixed cell, eV": 0.03, "atoms around the guest (x y z from it, Å)": "Ru 0.00 0.00 -2.65; Al 1.58 -1.58 1.58; Al -1.58 -1.58 1.58; Al 1.58 1.58 1.58; Al -1.58 1.58 1.58; Al -1.69 -1.69 -1.33; Al 1.69 -1.69 -1.33; Al -1.69 1.69 -1.33; Al 1.69 1.69 -1.33; Ru -3.01 0.00 0.25; Ru 0.00 3.01 0.25; Ru 3.01 0.00 0.25; Ru 0.00 -3.01 0.25; Al 0.00 0.00 3.17"}}, "on the Al site": {"solution energy, eV": {"against pure Al": {"r²SCAN": 0.1, "PBEsol": 0.04, "RPBE": 0.09, "optB86b-vdW": -0.07}, "Ru-rich": {"r²SCAN": -1.18, "PBEsol": -1.08, "RPBE": -1.04, "optB86b-vdW": -1.18}, "Al-rich": {"r²SCAN": 0.1, "PBEsol": 0.04, "RPBE": 0.09, "optB86b-vdW": -0.07}}, "agreement": "r²SCAN, PBEsol, RPBE and optB86b-vdW put its value against pure Al from -0.07 to 0.10 eV, a spread of 170% of r²SCAN's value, and differ on its sign.", "in r²SCAN": {"guest's nearest atoms' distances, Å": {"Ru": [2.71, 2.71, 2.71, 2.71, 2.71, 2.71, 2.71, 2.71], "Al": [2.81, 2.82, 3.06, 3.06, 3.06, 3.06]}, "guest's Bader charge, e": 1.53, "guest's Bader volume, Å³": 9.1, "guest's moment, μB": 0.0, "relaxation volume, Å³": 6.6, "those distances in the perfect crystal, Å": {"Ru": [2.65, 2.65, 2.65, 2.65, 2.65, 2.65, 2.65, 2.65], "Al": [2.77, 2.77, 3.08, 3.08, 3.08, 3.08]}, "guest's distance from the site, Å": 0.0, "largest move of a host atom, Å": 0.06, "strain energy of the fixed cell, eV": 0.02, "atoms around the guest (x y z from it, Å)": "Ru -1.57 1.57 1.56; Ru -1.57 -1.57 1.56; Ru 1.57 1.57 1.56; Ru 1.57 -1.57 1.56; Ru -1.57 -1.57 -1.56; Ru 1.57 -1.57 -1.56; Ru -1.57 1.57 -1.56; Ru 1.57 1.57 -1.56; Al 0.00 0.00 2.81; Al 0.00 0.00 -2.82; Al 3.06 0.00 0.00; Al 0.00 -3.06 0.00; Al -3.06 0.00 0.00; Al 0.00 3.06 0.00", "each Wyckoff site's energy over the lowest, with the quicker settings, eV": [["2a", 0.0], ["4e", 0.27]]}}}, "compared": {"Ru-rich": {"lowest of these sites": {"r²SCAN": "Al site", "PBEsol": "Al site", "RPBE": "Al site", "optB86b-vdW": "Al site"}, "each route's highest saddle over the guest on its lowest site, eV": {"by Ru vacancies": {"r²SCAN": 7.93, "PBEsol": 7.41, "RPBE": 7.15, "optB86b-vdW": 7.36}, "by Al vacancies": {"r²SCAN": 3.23, "PBEsol": 3.11, "RPBE": 2.83, "optB86b-vdW": 2.94}}, "lowest of these routes": {"r²SCAN": "by Al vacancies", "PBEsol": "by Al vacancies", "RPBE": "by Al vacancies", "optB86b-vdW": "by Al vacancies"}}, "Al-rich": {"lowest of these sites": {"r²SCAN": "Ru site", "PBEsol": "Ru site", "RPBE": "Ru site", "optB86b-vdW": "Ru site"}, "each route's highest saddle over the guest on its lowest site, eV": {"by Ru vacancies": {"PBEsol": 3.47, "RPBE": 3.12, "optB86b-vdW": 3.31}, "by Al vacancies": {"r²SCAN": 5.1, "PBEsol": 4.76, "RPBE": 4.42, "optB86b-vdW": 4.47}}, "lowest of these routes": {"r²SCAN": "by Ru vacancies", "PBEsol": "by Ru vacancies", "RPBE": "by Ru vacancies", "optB86b-vdW": "by Ru vacancies"}}}, "notes_on_the_results": {"doubts": ["The route by Ru vacancies has doubts, which its own record lists.", "The route by Al vacancies has doubts, which its own record lists."]}, "run_times": ["r²SCAN relaxation of the perfect supercell, in our DFT code (125 atoms): 48 s on 16 vCPUs (AMD EPYC).", "r²SCAN single points at the full cutoff, on the fine mesh with a search for lower electronic states, and on the coarse mesh, in our DFT code, 3 runs (125 atoms): 29 to 46 s each on one H100.", "single points in PBEsol, RPBE, optB86b-vdW, in our DFT code, 3 runs (125 atoms): 10 to 12 s each on one H100.", "relaxations of a reference crystal or molecule in each functional, in our DFT code, 8 runs (1 to 5 atoms): 5 to 53 s each on 8 vCPUs (AMD EPYC).", "a search for single sites' forms with the learned potential PET-MAD-S 1.6, which only proposes structures, 2 runs (125 atoms): 84 to 96 s each on 4 vCPUs (AMD EPYC, Intel Xeon).", "r²SCAN relaxations of one site, in our DFT code, 2 runs (125 atoms): 71 to 103 s each on 8 vCPUs (AMD EPYC 9755)."]}